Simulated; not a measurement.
{"formula": "CsGaSb2", "space_group": "C2/c", "property": "Mössbauer parameters", "of": {"nucleus": "121Sb"}, "method": {"name": "r²SCAN+rVV10", "program": "dft", "known_error": "In our tests its isomer shifts missed 16 measured ones by 0.5 mm/s on average, and its quadrupole couplings missed 83 measured ones of various elements, three of them Sb's, by 10% in the median."}, "notes": ["The parameters are for atoms at rest. Velocities are for the γ ray of 37.13 keV. The coupling is eQVzz, for the ground level's tabulated quadrupole moment Q of −543 mb (Stone, IAEA, INDC(NDS)-0833, 2021).", "The isomer shift is against InSb, from the density at the nucleus by a straight line that is fitted to the measured shifts of 16 sites. In our tests that line put InSb itself at +0.47 mm/s, and not at zero. How well it ranks similar crystals hasn't been tested.", "Spin–orbit coupling is left out, which can move the gradients at and beside Sb. In our tests it moved some heavy elements' by next to nothing, and Bi's in Bi₂Se₃ by over half.", "Where the asymmetry is near 1, the signs and Vzz's axis say little.", "The remaining notes are on the crystal's structure and ground state.", "With spin–orbit coupling a gap in r²SCAN+rVV10 is usually too narrow, so it needn't be nearer the real one than the gap without."], "caution": "The crystal's structure or ground state is in some doubt; see the notes after the results.", "values": {"sites": {"Sb": {"isomer_shift_mm_per_s": -0.69, "quadrupole_coupling_mm_per_s": -11.17, "Vzz_1e21_V_per_m2": 25.5, "asymmetry": 0.84, "Vzz_axis": "towards a neighbouring Sb"}}}, "structure": {"cell": {"a": 6.337, "b": 14.8, "c": 6.39, "beta": 110.94}, "sites": [["Cs", "4e", 0, 0.0965, 0.25], ["Ga", "4e", 0, 0.742, 0.25], ["Sb", "8f", 0.1494, 0.36, 0.1272]], "relaxed_in": "r²SCAN+rVV10", "starting_structure": "a calculated one from the Alexandria database"}, "ground_state": {"method": "r²SCAN+rVV10", "program": "dft", "energy_above_hull_meV_per_atom": 26, "magnetic_order": "none"}, "notes_on_the_results": {"notes": ["By Löwdin's projections, Sb's valence shell holds 1.57 s and 3.37 p electrons, of which the p orbital along the axis of Vzz holds 0.94 electrons, and the two across it 1.22 each on average. These counts move charge from anions to cations, so they compare only between sites with like neighbours, and to about 0.03 electron. In our tests such counts followed large changes of a gradient, but not always those of about 10%. In a few test crystals an s electron was worth about −19 mm/s of shift, and a p electron +1.", "The remaining notes are on the crystal's structure and ground state.", "In r²SCAN+rVV10, a gap as narrow as this crystal's is often half the real one, or less."]}, "run_times": {"this_property": ["r²SCAN+rVV10 single point with electric field gradients (8 atoms, 135 k-points): 40 s on 4 vCPUs (Intel Xeon).", "r²SCAN+rVV10 single point (8 atoms, 135 k-points): 47 s on 4 vCPUs (Intel Xeon).", "Together these used 5.8 vCPU-minutes."]}}